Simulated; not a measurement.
{"formula": "NaAlOSe", "space_group": "Pmc2_1", "property": "band gap", "method": {"name": "HSE06, without phonons or spin–orbit coupling, but for the values that name the coupling", "program": "dft", "known_error": "In our tests on 150 semiconductors to which it gave 1 to 4 eV, HSE06 missed the measured gap by 0.3 eV on average, and was up to about 1 eV too narrow in ionic ones."}, "notes": ["HSE06's band edges were sought on its k-mesh, at points where the ground state's bands lie at or near their edges, and where its own levels pointed to a narrower gap. So a place that symmetry doesn't fix is usually taken from those bands, and is only rough.", "Coordinates of k are in the reciprocal axes of the conventional cell."], "values": {"band_gap_eV": 4.0, "gap_type": "indirect", "valence_top_at": "near k = (0.5, 0, 0.4)", "conduction_bottom_at": "Γ", "least_direct_gap_eV": 4.29, "least_direct_gap_at": "Γ", "band_gap_with_spin_orbit_eV": 4.0}, "structure": {"cell": {"a": 3.805, "b": 7.295, "c": 5.617}, "sites": [["Na", "2a", 0, 0.218, 0], ["Al", "2b", 0.5, 0.3908, 0.4071], ["O", "2b", 0.5, 0.4183, 0.0954], ["Se", "2a", 0, 0.201, 0.5034]], "relaxed_in": "r²SCAN", "starting_structure": "a calculated one from the Open Quantum Materials Database"}, "ground_state": {"method": "r²SCAN", "program": "dft", "energy_above_hull_meV_per_atom": 102, "band_gap_eV": 3.47, "magnetic_order": "none"}, "notes_on_the_results": {"notes": ["Spin–orbit coupling doesn't change the gap in r²SCAN on this structure, and so is taken not to change HSE06's."]}, "run_times": {"this_property": ["HSE06 single point with band energies (8 atoms, 32 k-points, bands at 1 k-point): 15 s on 16 vCPUs (Intel Xeon).", "r²SCAN+SOC single point with band energies (8 atoms, 60 k-points, with a search for the band edges over many further k-points): 18 s on 16 vCPUs (Intel Xeon).", "Together these used 8.8 vCPU-minutes.", "Of these, the runs added for a study of the band edges with spin–orbit coupling (methods run: r²SCAN+SOC) used 4.8 vCPU-minutes.", "A calculation may also rest on runs that weren't added for it."]}}